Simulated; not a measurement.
{"formula": "CuMgCl4", "space_group": "P2_1/c", "property": "refractive index and optical absorption", "method": {"name": "r²SCAN+rVV10 by independent particles, moved to HSE06's gap, without excitons, local fields, phonons or spin–orbit coupling", "program": "dft", "known_error": "We have no test on magnets, and in our tests on 54 other crystals with direct gaps over 1.2 eV, it missed the refractive index measured below the gap by 3% on average."}, "notes": ["The onsets share the error of HSE06's gap. In our tests on 44 magnetic insulators of 3d metals, HSE06 missed the measured gap, mostly an edge of absorption, by 0.7 eV on average, and was usually too wide.", "The remaining notes are on the crystal's structure and ground state.", "Without a U, the gap in r²SCAN+rVV10 of a compound with moments on an open d shell can be several times too narrow.", "r²SCAN+rVV10 can choose the wrong magnetic order, or give one to a crystal that really has none."], "caution": "Some of these results are doubtful; see the notes after them.", "structure": {"cell": {"a": 6.059, "b": 3.639, "c": 12.902, "beta": 116.79}, "sites": [["Cu", "2a", 0, 0, 0], ["Mg", "2d", 0.5, 0, 0.5], ["Cl", "4e", 0.2055, 0.0021, 0.8844], ["Cl", "4e", 0.284, 0.579, 0.1208]], "relaxed_in": "r²SCAN+rVV10", "starting_structure": "a calculated one from the Alexandria database"}, "values": {"refractive_index_at_long_wavelengths": 1.86, "electronic_permittivity": 3.44, "refractive_index_at_589_nm": 1.93, "refractive_index_at_589_nm_by_polarisation": {"nearly perpendicular to the ab plane": 1.89, "along b": 1.92, "at 3° from a": 1.98}, "birefringence_at_long_wavelengths": 0.082, "birefringence_at_589_nm": 0.094, "abbe_number": 10, "onset_of_direct_absorption_at_1_per_μm_eV": 2.89, "onset_above_band_gap_eV": 0.04, "onset_of_direct_absorption_at_10_per_μm_eV": 2.94, "direct_absorption_at_589_nm_per_μm": 0, "efficiency_of_an_ideal_solar_cell_0.5_μm_thick_by_direct_absorption_percent": 5.7}, "ground_state": {"method": "r²SCAN+rVV10", "program": "dft", "energy_above_hull_meV_per_atom": 25, "magnetic_order": "antiferromagnetic"}, "notes_on_the_results": {"notes": ["Every transition is moved up by 1.92 eV, which makes the least direct gap 2.89 eV, as in HSE06. The band gap in HSE06 is 2.85 eV, and without phonons nothing is absorbed between the two.", "The transition across r²SCAN+rVV10's least direct gap is forbidden or nearly so: its Kane energy 2|p|²/m is under 0.01 eV. No transition at that point up to 3.0 eV higher has a mean Kane energy of 1 eV. But absorption is strong just above that gap, so the transition across the least direct gap doesn't describe the edge.", "The polarisations' onsets lie close together: their spread, from where one reaches 1 per μm to where all do, is 0.07 eV.", "Up to 10 eV, the mean ε₂, smoothed by 0.1 eV, has peaks of 1.3 at 3.0 eV, 1.0 at 3.4 eV, 1.7 at 4.3 eV and 1.3 at 5.8 eV.", "Sunlight (AM1.5G) offers 2.8 mA/cm² above the band gap of 2.85 eV, of which a film 500 nm thick on a mirror, with no reflection at its front, absorbs 2.4. With only the radiative loss of a perfect absorber with that gap, a film's efficiency would be 5.7%. That is as uncertain as the absorption near the edge.", "The shift exceeds the gap that it corrects, so the strength of the absorption near the edge is uncertain. Where that absorption is strong, the index is uncertain too, even at long wavelengths. In a magnet one shift for all transitions is crude, and those within an ion's own shell, which colour many such crystals, are missing. Local fields would lower the index and the absorption most for light polarised perpendicular to its layers. In our tests on four layered semiconductors, that index less the one within the layers was 0.2 to 0.6 too high, so a large birefringence may be half the real one, and a small one many times too small or of the wrong sign."]}, "run_times": {"this_property": ["HSE06 single point with band energies (24 atoms, 18 k-points, bands at 9 k-points, spin-polarised): 2.5 min on 16 vCPUs (Intel Xeon).", "r²SCAN+rVV10 single point with independent-particle optics (24 atoms, 84 k-points, 42-point k-mesh for the optics, 210 bands, k·p interpolation between the k-points, spin-polarised): 86 s on 16 vCPUs (Intel Xeon).", "r²SCAN+rVV10 single point with independent-particle optics (24 atoms, 84 k-points, 1 k-point for the optics, 34 empty bands, spin-polarised): 83 s on 16 vCPUs (Intel Xeon).", "Together these used 86 vCPU-minutes."]}}